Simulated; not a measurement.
{"formula": "Sr2Pt2In", "space_group": "Immm", "property": "plasma frequency and Fermi velocity", "method": {"name": "r²SCAN", "program": "The DFT code and BoltzTraP2 26.3.1", "known_error": "In our tests on 28 metals, its plasma frequencies missed the measured ones by 13% in the median and were mostly too high, most of all in the magnets Fe and FeSn, at 1.7 and 2.6 times the measured."}, "notes": ["BoltzTraP2 interpolated the bands from 2158 irreducible k-points. The sums over the Fermi surface are at 300 K, without spin–orbit coupling. The plasma frequency is Drude's, unscreened. All electrons are taken to have one mean free path λ, which isn't calculated. Correlations that make electrons heavier are left out."], "caution": "The crystal's structure or ground state is in some doubt; see the notes after the results.", "structure": {"cell": {"a": 4.508, "b": 5.949, "c": 9.403}, "sites": [["Sr", "4i", 0, 0, 0.302], ["Pt", "4g", 0, 0.2656, 0], ["In", "2b", 0, 0.5, 0.5]], "relaxed_in": "r²SCAN", "starting_structure": "a guess, made by putting other elements into a known structure and scaling its cell"}, "values": {"plasma_frequency_eV": 3.92, "rms_fermi_velocity_1e5_m_per_s": 5.3, "resistivity_times_mean_free_path_1e-16_ohm_m2": 19.1, "lowest_plasma_frequency_eV": 2.57, "highest_plasma_frequency_eV": 5.36, "resistivity_times_mean_free_path_along_best_axis_1e-16_ohm_m2": 12.1, "resistivity_times_mean_free_path_along_worst_axis_1e-16_ohm_m2": 31.5}, "ground_state": {"method": "r²SCAN", "program": "dft", "energy_above_hull_meV_per_atom": 42, "magnetic_order": "none"}, "notes_on_the_results": {"notes": ["The plasma frequency is 5.36 eV along a, 3.28 along b and 2.57 along c, with a root mean square of 3.92. On their own k-mesh, these sums have 0.53 states per eV and atom at the Fermi level.", "The resistivity times λ is 12.1 × 10⁻¹⁶ Ω m² along a, 23.4 along b and 31.5 along c, with a harmonic mean of 19.1.", "The remaining notes are on the crystal's structure and ground state.", "The crystal lies 42 meV per atom above another structure of this formula, a measured one (COD 7222640) in space group C2/c."]}, "run_times": {"this_property": ["r²SCAN single point with band energies, 2 runs (5 atoms, 432 k-points): 10 s (bands at 110 k-points) and 17 s (bands at 298 k-points) on 4 vCPUs (AMD EPYC).", "r²SCAN single point with band energies, 5 runs (5 atoms, 432 k-points): from 11 s (bands at 724 k-points) to 38 s (bands at 2,158 k-points) on 16 vCPUs (Intel Xeon), summing to 92 s.", "BoltzTraP2, band interpolation and Boltzmann transport, 4 runs (5 atoms, 3 bands): from 6 s (110 irreducible k-points) to 27 s (2,158 irreducible k-points) on 4 vCPUs (AMD EPYC), summing to 45 s.", "Together these used 29 vCPU-minutes."]}}